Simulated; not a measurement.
{"formula": "MgTe2", "space_group": "Pa-3", "property": "lattice thermal conductivity", "of": {"temperature_K": 300}, "method": {"name": "the phonons' Boltzmann equation with three-phonon, four-phonon and isotope scattering, and wave-like tunnelling between branches, on forces from r²SCAN+rVV10", "program": "The DFT code, phono3py 4.13 and FourPhonon 1.3, with our own scripts for the force constants", "known_error": "In our test of r²SCAN near 300 K on 44 crystals that are bonded in three dimensions, it lay typically 13% above single crystals' measured values and 50% above polycrystals', and one in ten was off by a factor of 2."}, "notes": ["The conductivity is a mean over directions, for the perfect lattice as it is at 0 K, whether or not that survives to this temperature.", "The force constants were fitted to the forces in 62 randomly displaced supercells, with Born charges found by perturbation theory with r²SCAN.", "The strongest bonds set the cubic forces' share, which says little of a loosely held atom.", "The carriers' medians are weighted by the heat that each mode carries, and that of the free path needn't be the product of the other two. These medians follow whichever modes still carry the heat, so more scattering can raise them.", "Branches are counted from the lowest at each wavevector.", "The phonons' mesh has 729 wavevectors, and a listed mode's share of the heat is that of all its equivalent wavevectors together. The modes nearest Γ also stand for the longer waves that the mesh misses, so their shares, and those of the lowest frequencies, depend on the mesh. The four-phonon rates are sampled at random, so the lifetime and share of a mode that is scattered mostly that way can be far off.", "Tunnelling between branches is in the conductivity, and is left out of the shares of the heat and of the medians.", "The grains' walls are taken to scatter every phonon.", "Wavevectors q are in the reciprocal axes of the conventional cell.", "The values leave out spin–orbit coupling.", "The remaining notes are on the crystal's structure and ground state.", "The gap in r²SCAN+rVV10 is typically 20 to 30% too narrow, by our tests."], "values": {"conductivity_W_per_m_K": 4.4, "isotopically_pure_conductivity_W_per_m_K": 4.9, "conductivity_in_100_nm_grains_W_per_m_K": 3.1, "frequency_below_which_heat_is_carried_in_100_nm_grains_cm-1": {"50%": 59, "90%": 87}, "percent_of_heat_by_the_lowest_three_branches_in_100_nm_grains": 46, "lattice_thermal_diffusivity_mm2_per_s": 3.2, "isochoric_heat_capacity_MJ_per_m3_K": 1.36, "heat_carriers": {"median_free_path_nm": 32, "median_speed_km_per_s": 1.3, "median_lifetime_ps": 29, "percent_of_heat_capacity_that_carries_half_the_heat": 5.5}, "frequency_below_which_heat_is_carried_cm-1": {"50%": 55, "90%": 84}, "percent_of_heat_by_frequency_cm-1": {"0 to 20": 9, "20 to 30": 6, "30 to 40": 9, "40 to 50": 17, "50 to 60": 17, "60 to 70": 18, "70 to 80": 12, "80 to 90": 6, "90 to 100": 4, "over 100": 2}, "percent_of_heat_by_branch": {"1": 17, "2": 17, "3": 19, "4": 7, "5": 4, "6": 4, "7 to 36": 32}, "modes_that_carry_the_most_heat": [{"branch": 3, "at": "q = (1/9, 1/9, 0)", "equivalent_wavevectors": 12, "frequency_cm-1": 28, "speed_km_per_s": 3.6, "lifetime_ps": 31, "percent_of_heat": 2.9}, {"branch": 3, "at": "q = (2/9, 1/9, 1/9)", "equivalent_wavevectors": 24, "frequency_cm-1": 47, "speed_km_per_s": 3.1, "lifetime_ps": 28, "percent_of_heat": 2.9}, {"branch": 2, "at": "q = (1/9, 0, 0)", "equivalent_wavevectors": 6, "frequency_cm-1": 12, "speed_km_per_s": 2.2, "lifetime_ps": 130, "percent_of_heat": 2.6}, {"branch": 1, "at": "q = (1/9, 0, 0)", "equivalent_wavevectors": 6, "frequency_cm-1": 12, "speed_km_per_s": 2.2, "lifetime_ps": 130, "percent_of_heat": 2.6}, {"branch": 2, "at": "q = (1/9, 1/9, 0)", "equivalent_wavevectors": 12, "frequency_cm-1": 16, "speed_km_per_s": 2.2, "lifetime_ps": 77, "percent_of_heat": 2.6}, {"branch": 3, "at": "q = (2/9, 2/9, 1/9)", "equivalent_wavevectors": 24, "frequency_cm-1": 55, "speed_km_per_s": 2.5, "lifetime_ps": 31, "percent_of_heat": 1.9}, {"branch": 3, "at": "q = (1/9, 1/9, 1/9)", "equivalent_wavevectors": 8, "frequency_cm-1": 34, "speed_km_per_s": 3.5, "lifetime_ps": 35, "percent_of_heat": 1.9}, {"branch": 3, "at": "q = (2/9, 0, 1/9)", "equivalent_wavevectors": 12, "frequency_cm-1": 43, "speed_km_per_s": 3.2, "lifetime_ps": 24, "percent_of_heat": 1.4}], "heat_capacity_weighted_anharmonic_linewidth_percent_of_frequency": 1.4, "cubic_forces_at_classical_thermal_displacements_percent_of_harmonic": 21, "four_phonon_percent_of_heat_carrying_phonons_scattering": 22, "tunnelling_percent_of_conductivity": 2}, "structure": {"cell": {"a": 7.044}, "sites": [["Mg", "4a", 0, 0, 0], ["Te", "8c", 0.3868, 0.3868, 0.3868]], "relaxed_in": "r²SCAN+rVV10", "starting_structure": "a measured one from the Crystallography Open Database"}, "ground_state": {"method": "r²SCAN+rVV10", "program": "dft", "energy_above_hull_meV_per_atom": 0, "magnetic_order": "none"}, "notes_on_the_results": {"notes": ["The conductivity would be 37% higher without four-phonon scattering, and 1% lower in the relaxation-time approximation.", "Our own correction for the longest sound waves, which phono3py's mesh samples poorly, gives 6% of the conductivity.", "Tunnelling isn't calculated again for the mean values without four-phonon scattering, with one isotope of each element and in grains, but is held at 0.10 W/(m K).", "By the fitted force constants, the lowest optical mode at Γ is 61 cm⁻¹, with 89% of its kinetic energy on Te and 11% on Mg; and the lowest mode of the waves that double the cell, at X, is 45 cm⁻¹, moving the atoms mostly across the wavevector, with 91% of its kinetic energy on Te.", "A separate calculation of its harmonic spectrum, by frozen waves, found no imaginary mode at its own wavevectors."]}, "run_times": {"this_property": ["Drawing of randomly displaced supercells: 1 s on 4 vCPUs (AMD EPYC).", "r²SCAN+rVV10 single point, 9 runs: from 7 s (36 atoms, 2×2×2 k-mesh) to 27 s (60 atoms, 9 k-points) on 16 vCPUs, summing to 2.3 min.", "r²SCAN+rVV10 single point, 8 runs: from 3 s (60 atoms, 6 k-points) to 3 s (60 atoms, 12 k-points) on one H100 GPU, summing to 25 s.", "r²SCAN+rVV10 single point, 49 runs: from 20 s (36 atoms, 6 k-points) to 2.5 min (60 atoms, 9 k-points) on 4 vCPUs, summing to 38 min.", "r²SCAN DFPT permittivity and Born charges with their ground state (12 atoms, 5×5×5 k-mesh, further k-points of its own for the field's response): 15 s on 16 vCPUs (AMD EPYC).", "phono3py and FourPhonon, phonon Boltzmann transport with three-phonon scattering and randomly sampled four-phonon processes, after a fit of force constants to given forces (12 atoms, 729 three-phonon q-points): 82 s on 16 vCPUs (AMD EPYC).", "Together these used 3.6 vCPU-hours and 25 s of an H100."]}}